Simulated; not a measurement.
{"formula": "Au2Bi3", "space_group": "P2_1/m", "property": "electric field gradients and quadrupole couplings", "method": {"name": "r²SCAN+rVV10", "program": "dft", "known_error": "These runs use's own PAW data, which differ from the ground state's."}, "notes": ["Spin–orbit coupling is left out, which can move the gradients at and beside Au and Bi. In our tests it moved some heavy elements' by next to nothing, and Bi's in Bi₂Se₃ by over half."], "caution": "Some of these results are doubtful; see the notes after them.", "structure": {"cell": {"a": 7.431, "b": 4.411, "c": 8.714, "beta": 103.32}, "sites": [["Au", "2e", 0.1602, 0.25, 0.1663], ["Au", "2e", 0.2757, 0.25, 0.5148], ["Bi", "2e", 0.5532, 0.25, 0.3097], ["Bi", "2e", 0.7731, 0.25, 0.0226], ["Bi", "2e", 0.9523, 0.25, 0.6529]], "relaxed_in": "r²SCAN+rVV10", "starting_structure": "a calculated one from the Alexandria database"}, "values": {"sites": {"Au1": {"Vzz_1e21_V_per_m2": -0.84, "asymmetry": 0.0, "isotope": "197Au", "quadrupole_coupling_size_MHz": 11.1, "highest_NQR_line_MHz": 5.55}, "Au2": {"Vzz_1e21_V_per_m2": 6.8, "asymmetry": 0.68, "isotope": "197Au", "quadrupole_coupling_size_MHz": 89.9, "highest_NQR_line_MHz": 48.3}, "Bi1": {"Vzz_1e21_V_per_m2": -20.8, "asymmetry": 0.13, "Vzz_axis": "along b", "isotope": "209Bi", "quadrupole_coupling_size_MHz": 212, "highest_NQR_line_MHz": 35.3}, "Bi2": {"Vzz_1e21_V_per_m2": -3.24, "asymmetry": 0.76, "Vzz_axis": "at 51° to its shortest bond (to Au)", "isotope": "209Bi", "quadrupole_coupling_size_MHz": 33.1, "highest_NQR_line_MHz": 5.25}, "Bi3": {"Vzz_1e21_V_per_m2": -9.51, "asymmetry": 0.47, "Vzz_axis": "at 33° to its shortest bond (to Au)", "isotope": "209Bi", "quadrupole_coupling_size_MHz": 97.1, "highest_NQR_line_MHz": 15.9}}}, "ground_state": {"method": "r²SCAN+rVV10", "program": "dft", "energy_above_hull_meV_per_atom": 41, "magnetic_order": "none"}, "notes_on_the_results": {"notes": ["The gradients are for atoms at rest. Vzz is the tensor's principal value of largest size. A coupling is the size of eQVzz/h, for the isotope's tabulated quadrupole moment Q (Stone, IAEA, INDC(NDS)-0833, 2021, and for Bi arXiv:2503.19488). A site's number counts its element's sites in the structure's order.", "At Bi2, a coarser mesh of k-points changes the gradient by 6%.", "By Löwdin's projections in the DFT code, Bi1's p orbital along the axis of Vzz holds 1.16 electrons, and the two across it 1.05 each on average; Bi2's p orbital along the axis of Vzz holds 1.06 electrons, and the two across it 1.09 each on average; Bi3's p orbital along the axis of Vzz holds 1.12 electrons, and the two across it 1.07 each on average. These counts move charge from anions to cations, so they compare only between sites with like neighbours, and to about 0.03 electron. In our tests an imbalance of under 0.2 electron followed the gradient poorly.", "The gradient at Au1 and Au2 is less sure than the known error says. Those of linear gold(I) were 11 to 38% too small, and those of square-planar gold(III) up to 1.9 mm/s off, most of all where the measured one is near zero.", "At Au1 and Au2, a coarser mesh of k-points may change the gradient by up to a quarter, or by 0.04 × 10²¹ V/m² where it is small.", "The remaining notes are on the crystal's structure and ground state.", "Learned potentials relaxed some other structures of this formula and put them higher, and DFT didn't calculate them, so one may still be lower."]}, "run_times": {"this_property": ["r²SCAN+rVV10 single point with electric field gradients (10 atoms, 1,440 k-points): 1.8 min on 16 vCPUs (Intel Xeon).", "r²SCAN+rVV10 single point with electric field gradients on a coarser k-mesh as a check (10 atoms, 672 k-points): 2.4 min on 4 vCPUs (Intel Xeon).", "r²SCAN+rVV10 single point (10 atoms, 320 k-points): 21 s on 16 vCPUs (AMD EPYC).", "Together these used 44 vCPU-minutes."]}}